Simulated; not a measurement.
{"capacitor": "A film of tetragonal (P4mm) BaTiO₃ (001), 17 cation planes thick, ending in BaO, at the polar bulk's lattice, between Cr(001) electrodes", "model": "It's a periodic stack at 0 K, which starts as one domain with abrupt, coherent interfaces, though the search may move their outermost anions. One slab of the electrode joins the film's top to the next image's bottom, which shorts the capacitor. The cell's area is 15.7 Å², each plane has 1 of the film's cations, and the electrodes are strained onto it. All but three planes at each face of the film move sideways as one, so in its middle the octahedra can't tilt, nor the film polarise in its plane. Each electrode is centred on the fourfold axis of a simple perovskite's cell, and the stack is held to whatever symmetry it has.", "method": "Plane-wave PAW DFT in VASP 6.6.1 at 520 eV, with 6 irreducible k-points, Gaussian smearing of 0.15 eV and no spin. For each face the learned potential PET-MAD proposed structures, from the registries that keep a simple perovskite's fourfold axis, at one orientation of the electrode. The whole stack's atoms and its third cell vector were then relaxed in r²SCAN+rVV10, with PET-MAD proposing the steps. Every other method is a single point on that structure. A barrier is the distance from the Fermi level to the film's band edge, extrapolated to its outermost cations along the straight line of the electrostatic potential at its middle's atoms, whose slope is the field. In a polar (001) fluorite that line is fitted with a tail from each face, which falls to 31% a plane, so its field is the one that the middle would have without the faces' distortions. r²SCAN+rVV10's edges are those of a crystal that repeats the film's middle, on a Γ-centred mesh and without spin–orbit coupling. Each other method's edges are those, moved by its difference from r²SCAN+rVV10 in the bulk. r²SCAN+rVV10, PBEsol, LDA and RPBE, whose gaps are too small, are each self-consistent in the whole stack. The values with HSE06's edges keep r²SCAN+rVV10's potential and Fermi level in the stack. The polarisation is the Berry phase of the crystal that repeats the middle, and the displacement field adds the electrons' response to the film's field, by PBEsol's optical permittivity. A layer's offset is null where it lacks a fifth or more of the bulk's anions. A contact is a pair within 1.2 times the sum of its covalent radii, and isn't a bond where anions lie between two metals.", "known_errors": "These ideal interfaces miss our marks against measured ones, which are rough, oxidised and full of defects. Our 52 barriers with HSE06's edges are a mean of 0.6 eV (28%) off, counting three that we couldn't calculate as wholly wrong, and their changes between electrodes 0.47 eV (94%), with 71% of signs right. In GaN the Fermi level always came out too near the valence band, by up to 1.2 eV. In our own tests, HSE06 in the whole stack differed from its edges alone by a mean of 0.15 eV, and by up to 0.7 (25%). An electrode twice as thick moved two stacks' barriers by up to 0.07 eV (3%), and Quantum ESPRESSO matched VASP's PBEsol barriers to a mean of 0.01 eV (under 1%). The barriers' changes on switching also miss our mark. Eight are a mean of 0.7 eV (130%) from measured ones, which is worse than guessing no change. SrRuO₃'s screening length on BaTiO₃ is 2.1 and 3.4 times two measured ones. An electrode twice as thick moved two stacks' changes by 0.05 eV (14 and 10%). Faces of nearly the same energy can have very different barriers, and the search can miss a lower one. Between HfO₂, Hf₀.₅Zr₀.₅O₂ and ZrO₂ on one electrode, beyond the usual shift between those films, 30% of the barriers differed by over 0.25 eV (14% of their mean), and the worst by 2.5 eV, which can reverse the change on switching. So such a difference may come from the face that was found, and not from the film or electrode.", "numerical_checks": "The relaxation took 49 DFT points, and left a largest force of 0.029 eV/Å. A single point with spin ended with moments of up to 2.38 µB, on Cr, and an energy 2.846 eV a cell lower. A finer k-mesh moves PBEsol's barriers by up to 0.014 eV (0.7% of its gap), and the voltage across the film from -0.023 to -0.026 V (by 12%). Spin moves r²SCAN+rVV10's barriers by up to 0.022 eV (1.0% of its gap), and the voltage across the film from -0.023 to -0.023 V (by 0%).", "doubts": ["Some of these results are doubtful; see the notes after them."], "the_film's_bulk": {"lattice": "stress-free", "atoms_in_its_cell": 5, "that_cell's_r²SCAN+rVV10_edges_A": [3.965, 3.965, 4.061], "angles_deg": [90.0, 90.0, 90.0], "gaps_eV": {"r²SCAN+rVV10": 2.23, "PBEsol": 1.83, "LDA": 1.78, "RPBE": 1.91, "TASK": 2.62, "HSE06": 3.33}, "the_polar_phase's_r²SCAN+rVV10_polarisation_across_the_film_uC_per_cm2": 34.4, "its_PBEsol_optical_permittivity": 5.65}, "the_electrodes": {"crystal": "bcc Cr", "face": "Cr(001)", "r²SCAN+rVV10_bulk_a_b_c_A": [2.82, 2.82, 2.82], "principal_strains_to_fit_the_film_percent": [-0.6, -0.6], "atomic_planes": 7, "atoms_in_its_first_plane": {"Cr": 2}}, "polarised_upwards": {"outcome": "Its polar displacements reverse part of the way across, and point inwards on both sides, so its polarisation and field are only means over two opposed domains.", "between_the_outermost_cation_planes_A": 32.28, "r²SCAN+rVV10_in_the_middle": {"upward_polarisation_of_its_structure_at_no_field_uC_per_cm2": -0.5, "upward_displacement_field_uC_per_cm2": -0.5, "strain_across_the_film_percent": -0.8}, "r²SCAN+rVV10_cation_planes_from_the_bottom": {"height_A": [0.0, 2.08, 4.07, 6.16, 8.12, 10.19, 12.14, 14.16, 16.13, 18.1, 20.12, 22.07, 24.14, 26.1, 28.2, 30.19, 32.28], "cations'_offset_above_their_layer's_anions_A": [0.58, 0.25, 0.2, 0.18, 0.13, 0.12, 0.07, 0.05, 0.0, -0.05, -0.07, -0.13, -0.13, -0.19, -0.2, -0.25, -0.6], "that_offset_in_the_bulk_A": [0.13, 0.14, 0.13, 0.14, 0.13, 0.14, 0.13, 0.14, 0.13, 0.14, 0.13, 0.14, 0.13, 0.14, 0.13, 0.14, 0.13], "states_at_the_Fermi_level_per_eV_and_cation": [0.05, 0.41, 0.0069, 0.7, 0.0099, 0.83, 0.013, 1.1, 0.015, 1.1, 0.013, 0.83, 0.0098, 0.69, 0.0067, 0.41, 0.05], "cations'_mean_Bader_charge_e": [1.44, 2.19, 1.56, 2.24, 1.56, 2.26, 1.56, 2.25, 1.55, 2.25, 1.56, 2.25, 1.56, 2.24, 1.56, 2.19, 1.44]}, "r²SCAN+rVV10_interfaces": {"bottom": {"outermost_cations_to_the_electrode's_first_plane_A": 2.54, "that_plane's_buckling_A": 0.4, "outermost_non-metals'_heights_beyond_those_cations_A": {"O": [0.58]}, "contacts_from_the_film_to_the_electrode": [{"pair": "O–Cr", "per_nm2": 6.4, "shortest_and_mean_A": [1.75, 1.75]}, {"pair": "Ba–Cr", "per_nm2": 31.8, "shortest_and_mean_A": [2.74, 3.47]}], "Bader_charge_of_the_electrode's_nearer_half_e_per_nm2": 2.09, "outermost_non-metals'_mean_Bader_charges_e": {"O": -1.25}, "search": "Of 4 structures relaxed on PET-MAD, no other was distinct and low enough to try in DFT."}, "top": {"outermost_cations_to_the_electrode's_first_plane_A": 2.55, "that_plane's_buckling_A": 0.4, "outermost_non-metals'_heights_beyond_those_cations_A": {"O": [0.6]}, "contacts_from_the_film_to_the_electrode": [{"pair": "O–Cr", "per_nm2": 6.4, "shortest_and_mean_A": [1.75, 1.75]}, {"pair": "Ba–Cr", "per_nm2": 31.8, "shortest_and_mean_A": [2.75, 3.48]}], "Bader_charge_of_the_electrode's_nearer_half_e_per_nm2": 2.11, "outermost_non-metals'_mean_Bader_charges_e": {"O": -1.25}, "search": "Of 4 structures relaxed on PET-MAD, no other was distinct and low enough to try in DFT."}}, "r²SCAN+rVV10_structure": {"formula": "Ba9O25Ti8Cr14", "cell_A": [[3.965, 0.0, 0.0], [0.0, 3.965, 0.0], [0.0, 0.0, 45.799]], "atoms_x_y_z_A": "Cr 3.97 3.97 -5.37; Cr 1.98 1.98 -5.35; Cr 1.98 3.97 -3.89; Cr 3.97 1.98 -3.89; Cr 0.00 3.97 -2.74; Cr 1.98 1.98 -2.34; O 1.98 1.98 -0.58; Ba 3.97 3.97 0.00; O 1.98 0.00 1.83; O 3.97 1.98 1.83; Ti 1.98 1.98 2.08; O 1.98 1.98 3.87; Ba 0.00 3.97 4.07; O 1.98 3.97 5.98; O 0.00 1.98 5.98; Ti 1.98 1.98 6.16; O 1.98 1.98 7.99; Ba 0.00 0.00 8.12; O 1.98 0.00 10.06; O 3.97 1.98 10.06; Ti 1.98 1.98 10.19; O 1.98 1.98 12.06; Ba 0.00 0.00 12.14; O 1.98 0.00 14.11; O 3.97 1.98 14.11; Ti 1.98 1.98 14.16; Ba 0.00 0.00 16.13; O 1.98 1.98 16.13; Ti 1.98 1.98 18.10; O 1.98 0.00 18.15; O 0.00 1.98 18.15; Ba 0.00 0.00 20.12; O 1.98 1.98 20.19; Ti 1.98 1.98 22.07; O 1.98 0.00 22.19; O 0.00 1.98 22.19; Ba 3.97 0.00 24.14; O 1.98 1.98 24.27; Ti 1.98 1.98 26.10; O 1.98 3.97 26.28; O 0.00 1.98 26.28; Ba 0.00 3.97 28.20; O 1.98 1.98 28.40; Ti 1.98 1.98 30.19; O 1.98 3.97 30.44; O 3.97 1.98 30.44; Ba 3.97 3.97 32.28; O 1.98 1.98 32.87; Cr 1.98 1.98 34.63; Cr 3.97 3.97 35.03; Cr 1.98 3.97 36.19; Cr 3.97 1.98 36.19; Cr 1.98 1.98 37.64; Cr 3.97 0.00 37.66; Cr 1.98 3.97 39.05; Cr 3.97 1.98 39.05"}}, "notes_on_the_results": {"doubts": ["In this stack, the film didn't keep its starting state throughout. Its polar displacements reverse part of the way across, and point inwards on both sides, so its polarisation and field are only means over two opposed domains.", "In this stack, in r²SCAN+rVV10 a band edge at a face is past the Fermi level, so carriers have spilled into the film and fill its middle. ", "In this stack, the potential in the film's middle strays 0.16 eV (rms) from a straight line, so its field and barriers are rough."]}, "run_times": ["r²SCAN+rVV10 relaxation of the film's bulk crystal in VASP (5 atoms): 494 s on 32 vCPUs (AMD EPYC).", "r²SCAN+rVV10, PBEsol, LDA, RPBE, TASK band edges of the film's bulk crystal in VASP (5 atoms): 51 s on 32 vCPUs (AMD EPYC).", "HSE06 band edges of the film's bulk crystal in VASP (5 atoms): 881 s on 32 vCPUs (AMD EPYC).", "r²SCAN+rVV10 Berry phases and PBEsol optical permittivity of the film's bulk crystal in VASP (5 atoms): 1,003 s on 32 vCPUs (AMD EPYC).", "r²SCAN+rVV10 relaxation of an electrode's bulk crystal in VASP (2 atoms): 142 s on 16 vCPUs (AMD EPYC).", "search for an interface's structure with the learned potential PET-MAD, 2 runs (31 atoms): 34 to 38 s each on 8 vCPUs (Intel Xeon).", "first relaxation of a capacitor with the learned potential PET-MAD (56 atoms): 13 s on 8 vCPUs (Intel Xeon).", "r²SCAN+rVV10 relaxation of a capacitor in VASP, with steps from PET-MAD, 4 runs (56 atoms): 468 to 3,070 s each on 32 vCPUs (AMD EPYC, Intel Xeon).", "r²SCAN+rVV10 single point of a capacitor in VASP, with Bader charges by critic2, 3 runs (56 atoms): 345 to 766 s each on 32 vCPUs (AMD EPYC).", "PBEsol, LDA, RPBE single points of a capacitor in VASP (56 atoms): 314 s on 32 vCPUs (AMD EPYC).", "PBEsol single point of a capacitor in VASP (56 atoms): 394 s on 32 vCPUs (AMD EPYC).", "r²SCAN+rVV10 single point of a capacitor with spin in VASP (56 atoms): 1,163 s on 32 vCPUs (AMD EPYC).", "single points of a capacitor in VASP, with no result: 404 s on 32 vCPUs (AMD EPYC).", "r²SCAN+rVV10 band edges and Berry phase of a crystal that repeats the film's middle in VASP (5 atoms): 104 s on 32 vCPUs (AMD EPYC)."]}